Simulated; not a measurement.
{"formula": "Cr3Sb(PO4)6", "space_group": "P1", "property": "band gap", "method": {"name": "HSE06, without phonons or spin–orbit coupling, but for the values that name the coupling", "program": "dft", "known_error": "In our tests on 44 magnetic insulators of 3d metals, HSE06 missed the measured gap, mostly an edge of absorption, by 0.7 eV on average, and was usually too wide."}, "notes": ["The least direct gap is taken within one spin.", "HSE06's band edges were sought on its k-mesh, at points where the ground state's bands lie at or near their edges, and where its own levels pointed to a narrower gap. So a place that symmetry doesn't fix is usually taken from those bands, and is only rough.", "HSE06 can hold up moments and open a false gap in a compound that is really a metal, as many with one d electron or a mixed valence are.", "That is with the moments along c, and is only an estimate, since a magnet's band edges may be other states in the two methods.", "Coordinates of k are in the reciprocal axes of the conventional cell.", "The remaining notes are on the crystal's structure and ground state.", "r²SCAN+U can choose the wrong magnetic order, or give one to a crystal that really has none.", "With a U, an order of the d orbitals can distort a crystal far more than it really does."], "caution": "The crystal's structure or ground state is in some doubt; see the notes after the results.", "structure": {"cell": {"a": 8.202, "b": 8.21, "c": 8.653, "alpha": 61.77, "beta": 61.89, "gamma": 60.07}, "sites": [["Cr", "1a", 0, 0, 0], ["Cr", "1a", 0.213, 0.2155, 0.3613], ["Cr", "1a", 0.4929, 0.4958, 0.5169], ["Sb", "1a", 0.7094, 0.7089, 0.8754], ["P", "1a", 0.1113, 0.3819, 0.6902], ["P", "1a", 0.3198, 0.8935, 0.1872], ["P", "1a", 0.3801, 0.8196, 0.6893], ["P", "1a", 0.6032, 0.3166, 0.1926], ["P", "1a", 0.8191, 0.1121, 0.6883], ["P", "1a", 0.8899, 0.6037, 0.1904], ["O", "1a", 0.0914, 0.4556, 0.217], ["O", "1a", 0.1281, 0.1895, 0.8488], ["O", "1a", 0.1663, 0.3512, 0.5097], ["O", "1a", 0.1789, 0.874, 0.1336], ["O", "1a", 0.1882, 0.832, 0.8465], ["O", "1a", 0.24, 0.0936, 0.2121], ["O", "1a", 0.2515, 0.467, 0.6683], ["O", "1a", 0.3481, 0.7322, 0.3656], ["O", "1a", 0.3477, 0.9805, 0.5087], ["O", "1a", 0.4564, 0.2414, 0.2101], ["O", "1a", 0.4686, 0.6166, 0.6645], ["O", "1a", 0.5203, 0.8821, 0.0295], ["O", "1a", 0.5356, 0.8455, 0.7213], ["O", "1a", 0.55, 0.3512, 0.3724], ["O", "1a", 0.5741, 0.517, 0.034], ["O", "1a", 0.6144, 0.2491, 0.6751], ["O", "1a", 0.7291, 0.5499, 0.3651], ["O", "1a", 0.8126, 0.1703, 0.1507], ["O", "1a", 0.8447, 0.1287, 0.8449], ["O", "1a", 0.8478, 0.8972, 0.7221], ["O", "1a", 0.871, 0.813, 0.1493], ["O", "1a", 0.8853, 0.5743, 0.0284], ["O", "1a", 0.8976, 0.5376, 0.7211], ["O", "1a", 0.9768, 0.1652, 0.5069]], "relaxed_in": "r²SCAN+U (U = 1 eV on Cr)", "starting_structure": "a calculated one from the Materials Project"}, "values": {"band_gap_eV": 1.14, "gap_type": "indirect, but nearly direct", "valence_top_at": "near k = (0.67, 0.33, 0.33)", "conduction_bottom_at": "zone-boundary point k = (0, 0.5, 0.5)", "least_direct_gap_eV": 1.16, "least_direct_gap_at": "zone-boundary point k = (0, 0, 0.5)", "band_gap_with_spin_orbit_eV": 1.14, "sizes_of_the_largest_moments_within_atomic_spheres_μB": {"Cr": 1.71}}, "ground_state": {"method": "r²SCAN+U", "program": "dft", "energy_above_hull_meV_per_atom": 48, "band_gap_eV": 0.27, "band_gap_with_spin_orbit_eV": 0.27, "magnetic_order": "ferromagnetic"}, "notes_on_the_results": {"notes": ["At their nearest, the two edges' k-points lie 0.26 Å⁻¹ apart.", "Both edges belong to the majority spin.", "Spin–orbit coupling doesn't change the gap in r²SCAN+U on this structure, and so is taken not to change HSE06's.", "The coupling changes the ground state's gap by at most a third, and on average narrows its direct gaps by under a third of the least one, so the bands are taken not to be inverted by it.", "The remaining notes are on the crystal's structure and ground state.", "The crystal's relaxation moved far from the starting structure.", "The crystal's relaxation began in space group R3 with 34 atoms in the primitive cell, and didn't keep that symmetry."]}, "run_times": {"this_property": ["HSE06 single point with band energies, 2 runs (34 atoms, 3×3×3 k-mesh, spin-polarised): 2.2 min (bands at 7 k-points) and 2.6 min (bands at 10 k-points) on 32 vCPUs (AMD EPYC)."]}}